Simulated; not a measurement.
{"formula": "Y4CuSe2S", "space_group": "P2/m", "property": "optical response and colour of a metal", "method": {"name": "r²SCAN", "program": "dft", "known_error": "In our tests on 21 metals, its reflectance near 633 nm missed the measured one by 4 percentage points in the median, but by 19 to 28 in copper, TiN and AuAl₂, and in an earlier test by 38 in VN."}, "notes": ["The spectrum is that of independent particles, without local fields or spin–orbit coupling. The free electrons' damping isn't calculated, but taken as 0.1 eV. The transitions between bands are smeared by 0.1 eV, and their lifetimes, which would smooth peaks and dips, are left out.", "A reflectance is a flat surface's at normal incidence, and the colour is that of its mirror reflection in daylight. They and ε are means over polarisations. The film is free-standing and has that mean ε, and the sunlight is AM1.5G. The sphere is far smaller than the wavelength, and a value for a range is a mean over photon energy.", "The lowest plasmon is taken as the first energy at which ε₁ rises through zero with an ε₂ under 2, or under 5 if that zero is sharp. The strongest peak of energy loss can lie far higher. Over 8 eV ε₁ often grazes zero, so the plasmon can be many eV wide, and another zero could have counted. Its energy hasn't been tested against measurement."], "structure": {"cell": {"a": 7.038, "b": 3.939, "c": 7.064, "beta": 108.67}, "sites": [["Y", "2m", 0.2526, 0, 0.7655], ["Y", "2n", 0.2401, 0.5, 0.2332], ["Cu", "1a", 0, 0, 0], ["Se", "1f", 0, 0.5, 0.5], ["Se", "1g", 0.5, 0, 0.5], ["S", "1e", 0.5, 0.5, 0]], "relaxed_in": "r²SCAN", "starting_structure": "a calculated one from the Alexandria database"}, "values": {"unscreened_plasma_energy_of_free_electrons_eV": 2.88, "least_unscreened_plasma_energy_over_polarisations_eV": 2.52, "polarisation_of_plasmon_and_onset": "in the direction in which the crystal conducts best", "lowest_plasmon_eV": 16.07, "interband_onset_eV": null, "reflectance_percent": {"450 nm": 24, "550 nm": 33, "633 nm": 41, "650 nm": 43}, "permittivity_at_633_nm": {"ε1": -0.75, "ε2": 7.1}, "interband_ε2": {"0.5 eV": 37, "0.75 eV": 30, "1 eV": 24, "1.25 eV": 15, "1.5 eV": 12, "2 eV": 6.9, "3 eV": 5.2, "5 eV": 5.1}, "plasmonic_quality_−ε1/ε2_at_633_nm": 0.11, "colour_CIELAB": {"L*": 64, "a*": 4, "b*": 13, "C*": 13}, "sunlight_absorbed_by_an_opaque_piece_percent": 54, "daylight_through_a_10_nm_film_percent": 54, "width_of_hyperbolic_range_eV": 0.0, "absorption_of_a_small_sphere_in_water_um2_per_um3": {"400 to 700 nm": 26, "700 to 1350 nm": 11}, "mean_interband_ε2_from_800_to_2500_nm": 23}, "ground_state": {"method": "r²SCAN", "program": "dft", "energy_above_hull_meV_per_atom": 31, "magnetic_order": "none"}, "notes_on_the_results": {"notes": ["The free electrons' plasma energy is 2.88 eV (3.2 at 34° from c, 2.9 along b and 2.5 at 15° from a). The plasmon is given for light polarised in the direction in which the crystal conducts best. That polarisation's ε₁ first rises through zero at 1.99 eV, but with an ε₂ of 7.0 that is too damped to count as a plasmon. The lowest zero that is sharp, or has little loss, is the plasmon at 16.07 eV.", "Up to 8 eV, the mean ε₂ of the transitions between bands has a local peak of 7.5 at 5.9 eV. For light polarised in the direction in which the crystal conducts best, the ε₂ of the transitions between bands is already over 1 at 0.3 eV, the lowest energy that is looked at, so no onset is given. A clear window, in which it stays under 1 just above the plasmon, is looked for only where the plasmon lies under 5 eV.", "At 633 nm, by axis, ε is −2.7 + 5.5i along b, −0.41 + 7.5i at 8° from c and 0.90 + 8.4i nearly perpendicular to the bc plane. Depending on the polarisation, the reflectance runs from 37 to 46%, a contrast of 9 points.", "The absorption of a small sphere of it in water has no strong, clear peak between 0.5 and 5 eV. The sphere's plasmon needs ε₁ near −3.5 and a small ε₂.", "From 6.60 eV to 7.47 eV, ε₁ is negative for one polarisation and positive for another, and that is the widest of several such stretches. But to count as hyperbolic it has to be larger in size than ε₂ in both, and no such range is 0.05 eV wide. Within that stretch it comes nearest at 7.02 eV, where ε is −0.54 + 7.1i at 39° from a and 0.50 + 6.9i at 21° from c."]}, "run_times": {"this_property": ["r²SCAN single point with independent-particle optics (8 atoms, 324 k-points, 124 bands, k·p interpolation between the k-points): 2.2 min on 4 vCPUs (AMD EPYC)."]}}